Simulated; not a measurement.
{"material": "amorphous Si₇₈Y₂₂ oxynitride with 33% N", "family": "silicate glasses and oxynitrides", "design": {"base": "Si", "second": "Y", "second_percent": 22, "third": null, "third_percent": 0, "fourth": null, "fourth_percent": 0, "nitrogen": 33}, "nominal_atomic_percent": {"N": 20.42, "O": 41.45, "Si": 29.74, "Y": 8.39}, "method": "One cell of this glass, which learned potentials quenched from the melt and DFT then relaxed. One cell's values scatter about the glass's. Springs kept the hot anions from pairing. So fast a quench leaves more disorder than a real glass has, and the composition may really crystallise or unmix. VASP then calculated the cells in r²SCAN+rVV10 at one k-point, without spin. A cell counts as relaxed if no force is over 0.15 eV/Å. A learned potential proposes how the ions follow a strain or a field, and directions in which it slides are pinned. That can leave one cell's modulus a fifth too high. The moduli are Voigt's averages, an upper bound. Neighbours are counted within 1.32 times the cation's usual distance to its three nearest anions, and their means are over the cations. The mean bond length averages each kind of bond's median. The formation energy is from the elements' crystals and molecules, whose runs had their own cutoff and k-meshes, with no correction. The electrons' responses are plain r²SCAN's. The spectrum is of independent electrons on a finer mesh, with the empty bands raised by HSE06's shift. Tauc's line is fitted where α is 30,000 to 200,000 per cm, and no gap is given where it ends well below the cells' lowest transitions. The index is at 633 nm, from ε∞ in a finite field, with that spectrum's dispersion.", "check_against_measurements": {"summary": "Against measurements on dense films and bulk glasses of oxides and oxynitrides, this method's mean error, and its root-mean-square error in a change, were: density 1% low and 5% (45 cases); Young's modulus 18% low and 21% (29 cases); index 1% high and 3% (34 cases); dielectric constant κ 3% low and 37% (76 cases); Tauc gap 13% low and 23% (31 cases, and 1 with no value). Over amorphous materials of all sorts, they were 1% high and 2% for 50 bond lengths, and 1% high and 13% for 53 coordination numbers. No formation energy or thermal conductivity was compared.", "properties": {"density": {"bar": "met", "least_change_taken_as_resolved": "12%"}, "Young's modulus": {"bar": "missed, with an error in a change of 21% (23% among films), against a bar of 11% and 64% for predicting no change", "least_change_taken_as_resolved": "26%"}, "refractive index": {"bar": "missed, with an error in a change of 4.1% among films, against a bar of 3.5% and 19% for predicting no change", "least_change_taken_as_resolved": "7%"}, "dielectric constant κ": {"bar": "missed, with an error in a change of 37% (45% among films), against a bar of 15% and 90% for predicting no change", "least_change_taken_as_resolved": "57%"}, "Tauc gap": {"bar": "missed, with an error in a change of 23%, against a bar of 9% and 39% for predicting no change", "least_change_taken_as_resolved": "26%"}, "mean bond length": {"bar": "missed, with an error in a change of 2.7% among films, against a bar of 2% and 22% for predicting no change", "least_change_taken_as_resolved": "4%"}, "mean coordination number": {"bar": "missed, with an error in a change of 13% (15% among films), against a bar of 10% and 69% for predicting no change", "least_change_taken_as_resolved": "17%"}}}, "atoms_in_the_cell": {"N": 20, "O": 40, "Si": 29, "Y": 8}, "density_g_per_cm3": 3.432, "youngs_modulus_gpa": 153.882, "mean_coordination": 4.595, "mean_bond_length_angstrom": 1.879, "formation_energy_ev_per_atom": -2.468, "static_dielectric_constant": 8.948, "refractive_index": 1.825, "tauc_gap_ev": 5.141, "bulk_modulus_gpa": 111.353, "shear_modulus_gpa": 60.599, "electronic_dielectric_constant": 3.256, "hse06_gap_between_levels_at_gamma_ev": 4.537, "failures": [], "structure_from_the_learned_potential": {"cubic_cell_side_angstrom": 10.585, "positions_angstrom": {"N": [[3.256, 7.91, 3.802], [3.951, 6.084, 9.342], [8.4, 3.442, 9.212], [0.304, 3.586, 9.347], [1.407, 3.627, 2.873], [3.464, 9.734, 5.846], [1.11, 4.518, 5.474], [6.122, 7.018, 9.511], [7.935, 0.333, 8.37], [5.287, 7.366, 6.78], [7.739, 7.174, 0.993], [0.943, 1.823, 0.679], [6.676, 2.603, 7.031], [10.575, 9.737, 8.587], [5.279, 6.946, 2.596], [9.967, 4.861, 1.217], [6.042, 10.336, 6.427], [5.566, 1.453, 1.6], [2.118, 4.546, 0.29], [4.144, 8.932, 8.398]], "O": [[8.595, 0.919, 1.424], [4.487, 9.43, 1.784], [1.641, 9.605, 1.0], [9.533, 4.134, 7.002], [9.993, 6.557, 5.869], [3.637, 4.971, 5.635], [1.086, 8.976, 4.811], [7.125, 5.356, 7.416], [5.576, 1.358, 4.355], [7.008, 9.512, 0.29], [9.368, 8.428, 3.966], [7.939, 0.132, 4.241], [7.265, 3.027, 3.307], [2.159, 0.502, 8.668], [1.659, 6.197, 2.367], [5.838, 5.102, 0.885], [2.259, 7.106, 6.224], [7.553, 7.206, 5.425], [9.086, 9.08, 6.49], [9.306, 6.028, 9.775], [1.249, 0.437, 6.36], [9.025, 4.471, 4.553], [10.57, 2.166, 4.52], [5.838, 9.261, 3.935], [3.065, 2.66, 9.425], [3.756, 0.359, 10.424], [3.711, 1.553, 7.131], [5.803, 4.108, 9.164], [2.632, 2.066, 4.966], [2.931, 0.834, 2.305], [5.412, 1.104, 8.822], [7.565, 5.545, 2.845], [2.046, 5.099, 7.935], [1.456, 6.956, 9.776], [4.75, 3.553, 3.439], [8.331, 8.298, 8.963], [6.339, 4.985, 5.104], [10.266, 1.677, 7.611], [10.091, 7.861, 1.29], [0.28, 0.176, 2.747]], "Si": [[2.316, 5.65, 9.493], [7.251, 8.068, 10.146], [7.505, 4.493, 4.021], [9.628, 4.465, 10.09], [9.043, 7.806, 5.435], [9.793, 3.075, 8.18], [2.532, 8.404, 5.239], [1.677, 2.976, 10.262], [2.27, 5.464, 6.38], [4.692, 8.433, 3.051], [6.588, 0.955, 7.58], [7.045, 3.859, 8.128], [1.338, 3.094, 4.447], [6.546, 6.258, 1.824], [4.808, 9.149, 6.826], [9.344, 6.548, 0.767], [6.409, 10.55, 4.754], [5.43, 5.486, 9.946], [4.781, 7.378, 8.502], [1.474, 0.531, 1.602], [5.742, 2.35, 2.983], [10.059, 4.939, 5.72], [6.514, 6.289, 6.236], [8.943, 9.567, 8.16], [1.151, 4.807, 1.706], [2.816, 0.747, 6.018], [0.712, 0.463, 7.937], [4.24, 0.415, 1.396], [3.712, 1.221, 8.963]], "Y": [[1.11, 8.276, 2.694], [3.632, 5.564, 3.339], [2.04, 8.972, 9.568], [9.887, 2.401, 2.34], [7.153, 1.105, 10.457], [8.36, 9.459, 2.157], [4.806, 3.116, 5.726], [10.13, 0.006, 4.901]]}}, "structure_relaxed_by_dft": {"cubic_cell_side_angstrom": 10.578, "positions_angstrom": {"N": [[3.256, 7.909, 3.808], [3.94, 6.078, 9.34], [8.394, 3.447, 9.201], [0.304, 3.578, 9.344], [1.429, 3.635, 2.873], [3.466, 9.727, 5.847], [1.116, 4.534, 5.462], [6.11, 7.011, 9.514], [7.938, 0.326, 8.368], [5.289, 7.366, 6.78], [7.731, 7.167, 0.992], [0.943, 1.826, 0.678], [6.683, 2.59, 7.027], [0.005, 9.712, 8.562], [5.262, 6.929, 2.577], [9.965, 4.861, 1.215], [6.043, 10.327, 6.416], [5.562, 1.446, 1.595], [2.109, 4.551, 0.297], [4.142, 8.932, 8.397]], "O": [[8.578, 0.93, 1.441], [4.475, 9.412, 1.765], [1.636, 9.605, 1.004], [9.535, 4.112, 6.988], [9.978, 6.551, 5.887], [3.647, 4.969, 5.657], [1.077, 8.975, 4.818], [7.127, 5.349, 7.4], [5.563, 1.35, 4.349], [7.01, 9.509, 0.29], [9.367, 8.417, 3.956], [7.938, 0.139, 4.245], [7.261, 3.019, 3.303], [2.16, 0.507, 8.661], [1.642, 6.209, 2.38], [5.86, 5.073, 0.872], [2.26, 7.11, 6.236], [7.546, 7.195, 5.403], [9.074, 9.078, 6.477], [9.285, 6.025, 9.765], [1.261, 0.446, 6.347], [9.028, 4.468, 4.539], [10.57, 2.176, 4.527], [5.85, 9.255, 3.902], [3.072, 2.661, 9.424], [3.745, 0.36, 10.418], [3.723, 1.543, 7.129], [5.781, 4.104, 9.132], [2.644, 2.087, 4.976], [2.931, 0.832, 2.317], [5.415, 1.092, 8.821], [7.563, 5.532, 2.832], [2.023, 5.107, 7.938], [1.445, 6.961, 9.788], [4.745, 3.555, 3.434], [8.32, 8.292, 8.949], [6.332, 4.978, 5.094], [10.259, 1.665, 7.599], [10.077, 7.867, 1.282], [0.279, 0.193, 2.752]], "Si": [[2.303, 5.652, 9.497], [7.247, 8.059, 10.137], [7.503, 4.488, 4.016], [9.623, 4.462, 10.08], [9.036, 7.799, 5.427], [9.786, 3.063, 8.179], [2.527, 8.403, 5.24], [1.682, 2.978, 10.26], [2.268, 5.467, 6.386], [4.686, 8.42, 3.039], [6.592, 0.947, 7.576], [7.039, 3.853, 8.115], [1.348, 3.102, 4.444], [6.54, 6.249, 1.815], [4.809, 9.144, 6.827], [9.336, 6.544, 0.767], [6.405, 10.536, 4.749], [5.42, 5.475, 9.937], [4.774, 7.375, 8.502], [1.471, 0.542, 1.605], [5.732, 2.343, 2.978], [10.057, 4.934, 5.717], [6.506, 6.286, 6.226], [8.946, 9.554, 8.148], [1.147, 4.813, 1.714], [2.828, 0.746, 6.005], [0.719, 0.457, 7.922], [4.234, 0.41, 1.395], [3.716, 1.221, 8.953]], "Y": [[1.088, 8.286, 2.693], [3.612, 5.55, 3.345], [2.046, 8.969, 9.568], [9.867, 2.406, 2.359], [7.163, 1.109, 10.449], [8.332, 9.454, 2.17], [4.808, 3.116, 5.731], [10.124, 0.022, 4.905]]}}, "run_times": ["melt and quench on the learned potential PET-MAD-S 1.6 (with VASP's single points, to correct its pressure), 6 runs (97 to 102 atoms): 9,374 to 9,666 s each on 4 vCPUs (AMD EPYC).", "r²SCAN+rVV10 relaxation in VASP, 6 runs (97 to 102 atoms): 239 to 724 s each on 16 vCPUs (AMD EPYC).", "r²SCAN response to a field in VASP, 4 runs (97 to 102 atoms): 1,056 to 2,301 s each on 16 vCPUs (AMD EPYC).", "r²SCAN+rVV10 force constants in VASP, 4 runs (97 to 102 atoms): 328 to 2,088 s each on 16 vCPUs (AMD EPYC, Intel Xeon).", "r²SCAN+rVV10 elastic constants in VASP, 6 runs (97 to 102 atoms): 596 to 1,551 s each on 16 vCPUs (AMD EPYC).", "HSE06 levels in VASP, 4 runs (97 to 102 atoms): 140 to 243 s each on 16 vCPUs (AMD EPYC).", "r²SCAN optical spectrum in VASP, 4 runs (97 to 102 atoms): 489 to 835 s each on 16 vCPUs (AMD EPYC)."]}